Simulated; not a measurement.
{"step": "Ni(cyclo[CCHCHCHCH])(Cp)* → Ni(Cp)* + cyclo[CCHCHCHCH]*", "abbreviations": {"Cp": "cyclopentadienyl, C5H5"}, "face": "NiSi(010)", "about": "Part of a network of reactions for the thermal atomic layer deposition of NiSi on itself. The slab was cut from the crystal at rev-vdW-DF2's lattice (a = 5.156, b = 3.364, c = 5.600 Å), and is 6.7 Å thick, with its lowest 40% of atoms held and Ni and Si outermost. In rev-vdW-DF2 its surface energy is 16% above that of the lowest face that was tried, (111), at chemical potentials midway between those of the film's equilibria with its two neighbouring solids. In rev-vdW-DF2's tests of this slab with Cl, CO and an adatom, a finer k-mesh than the energies' moved an energy of adsorption by up to 0.01 eV (0.9%), a wider cell (where the site was the same) by 0.05 eV (3.9%), and more held layers by 0.03 eV (2.3%), where the percentages are of those energies' mean size. Large adsorbates in the wide cell also shift the top atoms sideways, by up to 0.5 Å, which those tests don't cover. ", "method": "Plane-wave PAW DFT in our DFT code. rev-vdW-DF2 made the structures and vibrations, from starts that learned potentials proposed, and r²SCAN+rVV10, optB88-vdW and RPBE are single points on those structures. optB88-vdW is close kin to rev-vdW-DF2, so their agreement shows little, and RPBE has no dispersion, so it binds large fragments too weakly. A star marks what is adsorbed. Each fragment is alone in its cell on a clean face, where a film that grows is crowded and rough. Energies are electronic, with no zero-point energy unless they say so. The slab is Ni60Si60, with its lowest 48 atoms held, in a cell of 1.73 nm² by 25 Å, with a dipole correction. Its k-mesh is 2×2 shifted for structures and 3×3 shifted for energies, which are extrapolated from a Gaussian smearing of 0.2 eV. Each energy had a search for lower electronic states. rev-vdW-DF2's also tested for a magnet, and the other methods have spin only where it found one. Wavenumbers are with the slab held still, so by the reduced mass the stretch of a bond to one of its atoms is too low, by up to about half where that atom is much the lighter. Reactants and products are each at their lowest found, and apart, from runs that aren't among those timed here. Atoms count as bonded within 1.22 times the sum of their covalent radii plus 0.1 Å, and hollows of different stacking aren't told apart.", "search": "The learned potential PET-MAD began 32 scans, and refined the lowest, which it also tried at 24 other places. Another learned potential climbed from 32 copies of the lowest tops. A second search began from a low pose of Ni(cyclo[CCHCHCHCH])(Cp)* that DFT had relaxed. DFT tried 3 of the lowest paths, and a lower one may exist. Moves between sites and conformers are taken to be faster than the step. One calculator jumped between all these structures, which is the likely cause of any warning on its trajectory's energy.", "known_errors": ["Against 15 barriers of small molecules on Ru, Rh, Ir and NiAl, derived from measurements (three are those of functionals that match molecular beams, one of them RPBE), the mean absolute error was 0.41 eV (46% of the mean size) in rev-vdW-DF2, 0.50 (55%) in r²SCAN+rVV10, 0.35 (39%) in optB88-vdW and 0.16 (18%) in RPBE. On average rev-vdW-DF2 put the 7 from the gas 0.56 eV (77%) too low, the 5 splittings on the surface 0.29 eV (31%) too low and the 3 recombinations 0.28 eV (22%) too high. In rev-vdW-DF2, 29 differences between them of over 0.2 eV (0.87 on average) were 58% off, and 86% had the right sign. So rev-vdW-DF2 missed our pass mark (0.2 eV and 25%, with differences under 50% off and 85% right in sign). RPBE met it. Trends between faces are barely tested. No measured case had a halogen, a precursor or a large ligand, or was on Mo or a silicide.", "In all 26 whole reactions that were checked against tabulated enthalpies (of metal halides, carbonyls and RuO₄), all four methods put the way from the gaseous precursor to the film too far uphill, by a mean 1.6 to 1.9 eV a molecule (47% to 57% of the mean size). Their spread doesn't show this error, and how it's shared among the steps is unknown.", "A random 162 steps were searched again on PET-MAD alone, about three times as hard and from another seed. In rev-vdW-DF2 its top was over 0.1 eV lower (about 14% of a typical barrier) in 24, and that much higher in 11. Only 10 of the lower ones were converged saddles that lead to the products, and those were at most 0.5 eV lower.", "As a test of the program alone, VASP made r²SCAN+rVV10 single points on the same structures for 1099 steps of smaller fragments without spin. Its barriers differed from our DFT code's by a mean 0.004 eV (0.6% of their mean size), and by at most 0.03."], "outcome": "The top is a saddle that was converged on DFT's forces, with a negative curvature along its mode. DFT relaxations from its two sides gave the structures before and after it. Those could stop at 0.05 eV/Å, so either may be a shelf and no true minimum.", "top_above_the_reactants_eV": {"rev-vdW-DF2": 0.46, "r²SCAN+rVV10": 0.47, "optB88-vdW": 0.47}, "reaction_energy_eV": {"rev-vdW-DF2": -0.53, "r²SCAN+rVV10": -0.67, "optB88-vdW": -0.57, "signs": "agree"}, "rates": {"about": "By transition-state theory, at kT/h over the highest in free energy of the top and the two sides, with no tunnelling, diffusion or count of equivalent paths. Where two fragments meet, a constant is per site, and is to be multiplied by both coverages. The adsorbate's atoms vibrate harmonically on a rigid slab, with imaginary modes and those under 50 cm⁻¹ raised to that, which understates the entropy of what is loosely bound.", "°C": [200, 300, 400], "forward": {"rev-vdW-DF2_zero_point_change_to_the_top_eV": -0.03, "rev-vdW-DF2_prefactor_over_the_top_at_300_°C_per_s": "2.1e+13", "log10_rate_constant_per_s": {"rev-vdW-DF2": [8.7, 9.5, 10.1], "r²SCAN+rVV10": [8.5, 9.4, 10.0], "optB88-vdW": [8.5, 9.4, 10.0], "RPBE": [9.2, 9.9, 10.5], "range": [0.7, 0.5, 0.5], "range_without_RPBE": [0.2, 0.1, 0.1]}}, "backward": {"rev-vdW-DF2_zero_point_change_to_the_top_eV": -0.04, "rev-vdW-DF2_prefactor_over_the_top_at_300_°C_per_s": "1.3e+13", "log10_rate_constant_per_s": {"rev-vdW-DF2": [3.0, 4.8, 6.1], "r²SCAN+rVV10": [1.3, 3.4, 4.9], "optB88-vdW": [2.5, 4.4, 5.7], "RPBE": [6.9, 8.1, 8.8], "range": [5.6, 4.7, 3.9], "range_without_RPBE": [1.7, 1.4, 1.2]}}}, "in_rev-vdW-DF2": {"apart": {"Ni(cyclo[CCHCHCHCH])(Cp)*": "Ni to 3 Ni and 3 Si; C to 1 Ni (×2); C to 1 Si (×3); C to 1 Ni and 1 Si", "Ni(Cp)*": "Ni to 3 Ni and 3 Si; C to 1 Ni (×2); C to 1 Si", "cyclo[CCHCHCHCH]*": "C to 2 Si; C to 1 Si; C to 1 Ni"}, "along_the_path": {"before": {"eV_against_the_top_on_the_structures_mesh": -0.07, "parting_Ni1–C12_Å": 2.13, "bonded": "Ni to 2 Ni and 3 Si; C to 1 Ni (×2); C to 1 Si (×3)"}, "top": {"eV_against_the_top_on_the_structures_mesh": 0.0, "parting_Ni1–C12_Å": 2.58, "bonded": "Ni to 3 Ni and 3 Si; C to 1 Ni (×2); C to 1 Si (×3)"}, "after": {"eV_against_the_top_on_the_structures_mesh": -1.11, "parting_Ni1–C12_Å": 3.65, "bonded": "Ni to 3 Ni and 4 Si; C to 1 Ni (×3); C to 1 Si (×2); C to 1 Ni and 1 Si"}}, "at_the_top": {"bonds_to_the_slab_Å": {"Ni1–Si(s)": [2.26, 2.35, 2.48], "Ni1–Ni(s)": [2.65, 2.66, 2.74], "C4–Ni(s)": [2.21], "C6–Ni(s)": [2.2], "C8–Si(s)": [1.94], "C12–Si(s)": [1.9], "C17–Si(s)": [2.17]}, "own_bonds_Å": {"Ni1–C2": 2.08, "C2–C4": 1.46, "C4–C6": 1.41, "C6–C8": 1.51, "Ni1–C10": 2.29, "C2–C10": 1.41, "C8–C10": 1.49, "C12–C13": 1.48, "C13–C15": 1.38, "C15–C17": 1.45, "C12–C19": 1.39, "C17–C19": 1.45}, "bader_charge_e": -1.7, "bader_charges_e": {"Ni1": 0.04, "C2": -0.1, "C4": -0.1, "C6": -0.14, "C8": -0.56, "C10": -0.09, "C12": -0.69, "C13": -0.12, "C15": -0.04, "C17": -0.36, "C19": -0.07}, "work_function_eV": {"clean": 5.02, "with_it": 4.27}, "d_band_centre_of_the_bonded_atoms_when_clean_eV": -2.11, "largest_move_of_a_slab_atom_Å": 0.71, "wavenumbers_cm-1": "76i 87 93 107 137 139 161 174 189 207 247 250 299 350 363 557 567 616 635 698 731 749 762 771 778 803 810 831 834 857 866 889 901 945 949 995 999 1016 1039 1056 1061 1168 1198 1236 1266 1299 1335 1350 1381 1415 1419 3002 3023 3030 3037 3082 3115 3115 3123 3133", "structure_Å": "Ni1 0.00 0.00 0.73; C2 0.04 0.78 2.66; H3 -0.40 -0.05 3.21; C4 -0.62 2.07 2.49; H5 -1.62 2.29 2.85; C6 0.35 3.02 2.13; H7 0.26 4.10 2.26; C8 1.68 2.32 1.92; H9 2.57 2.78 2.36; C10 1.39 0.91 2.30; H11 2.17 0.19 2.54; C12 -1.55 -1.82 1.70; C13 -2.96 -2.03 2.11; H14 -3.68 -1.22 2.29; C15 -3.16 -3.37 2.35; H16 -4.09 -3.84 2.68; C17 -1.91 -4.08 2.12; H18 -1.68 -5.02 2.64; C19 -0.92 -3.05 1.84; H20 0.13 -3.26 1.60; Si(s) -1.00 0.86 -1.36; Ni(s) 1.29 0.67 -1.48; Ni(s) -0.03 -1.60 -1.49; Si(s) -1.86 -1.18 -0.06; Si(s) 1.79 -1.19 0.01; Ni(s) -0.81 2.50 0.33; Si(s) 1.54 2.49 -0.01; Si(s) -1.78 -4.85 0.10"}}, "notes": ["Whatever has over nine atoms other than H is in a wider cell than the rest. Each energy is taken against its own cell's clean slab."], "doubts": ["Some of these results are doubtful; see the notes after them."], "notes_on_the_results": {"doubts": ["Ni(cyclo[CCHCHCHCH])(Cp)* has a ring that lies on the slab, and holds its Ni by only one carbon, so it's well on the way to splitting.", "The top moves distant atoms of the slab by up to 0.43 Å, so its energy may include a change of the face itself."]}, "run_times": ["a search for a fragment's poses with the learned potential PET-MAD (140 atoms): 3,001 s on 16 vCPUs (Intel Xeon).", "a search for a step's saddles with the learned potential PET-MAD, 2 runs (140 atoms): 1,554 to 1,778 s each on 16 vCPUs (Intel Xeon).", "rev-vdW-DF2 search for a saddle and its ends in our DFT code, with the learned potential PET-MAD choosing the steps, 2 runs (140 atoms): 2,030 to 2,168 s each on 16 vCPUs (Intel Xeon).", "rev-vdW-DF2 relaxation of a slab in our DFT code (120 atoms): 128 s on 16 vCPUs (Intel Xeon).", "rev-vdW-DF2 single point on a slab in our DFT code, with a search for lower electronic states, 3 runs (120 to 140 atoms): 95 to 746 s each on 16 vCPUs (AMD EPYC, Intel Xeon).", "r²SCAN+rVV10 single point on a slab in our DFT code, with a search for lower electronic states, 2 runs (120 to 140 atoms): 413 to 472 s each on 16 vCPUs (AMD EPYC, Intel Xeon).", "optB88-vdW single point on a slab in our DFT code, with a search for lower electronic states, 2 runs (120 to 140 atoms): 124 to 154 s each on 16 vCPUs (AMD EPYC, Intel Xeon).", "RPBE single point on a slab in our DFT code, with a search for lower electronic states, 2 runs (120 to 140 atoms): 119 to 225 s each on 16 vCPUs (Intel Xeon).", "searches for saddles and their ends with a learned potential, and not DFT (140 atoms): 32 s on one shared H100.", "rev-vdW-DF2 force constants of an adsorbate by finite differences in our DFT code, 4 runs (140 atoms): 897 to 1,822 s each on 16 vCPUs (AMD EPYC, Intel Xeon)."]}